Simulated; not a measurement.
{"formula": "CuCoV4O12", "space_group": "P1", "property": "Bader charges", "method": {"name": "r²SCAN+U (U = 2.3 eV on Co and 1 eV on V), with Bader's analysis of the density", "program": "our DFT code", "known_error": "In our tests on over 100 crystals, our DFT code's and VASP's mean charges of an element differed by 0.01 e in the median, and by about 0.3 e at most, in perchlorates, where our DFT code's match a calculation with all the electrons."}, "notes": ["Sites are numbered by element in the order of the structure's list, and are given only where an element's atoms differ by 0.05 e or more.", "A Bader charge is not an oxidation state: in a salt it's usually smaller, and in an alloy it also counts how the atoms share the space.", "Our own script averages the atoms' charges, and gives any maximum of the density on a bond between two like atoms of a non-metal or metalloid to those atoms.", "The remaining notes are on the crystal's structure and ground state.", "r²SCAN binds monovalent Cu in oxides too weakly against divalent Cu and the metal, by about 0.1 eV for each Cu atom in our test against measurement. So it makes Cu₂O unstable against CuO and Cu, though the real one is stable.", "r²SCAN+U can choose the wrong magnetic order, or give one to a crystal that really has none.", "With a U, an order of the d orbitals can distort a crystal far more than it really does."], "caution": "The crystal's structure or ground state is in some doubt; see the notes after the results.", "values": {"mean_charges_e": {"Cu": 1.34, "Co": 1.52, "V": 2.31, "O": -1.01}, "charges_of_unlike_sites_e": {"O1": -0.96, "O2": -1.01, "O3": -1.04, "O4": -1.05, "O5": -0.99, "O6": -0.99, "O7": -0.99, "O8": -0.99, "O9": -1.05, "O10": -1.04, "O11": -1.02, "O12": -0.97}, "mean_basin_volumes_Å3": {"Cu": 9.1, "Co": 9.1, "V": 7.4, "O": 15.5}}, "structure": {"cell": {"a": 5.845, "b": 6.562, "c": 6.577, "alpha": 83.76, "beta": 76.05, "gamma": 75.6}, "sites": [["Cu", "1a", 0, 0, 0], ["Co", "1a", 0.5035, 0.8359, 0.1631], ["V", "1a", 0.0143, 0.5289, 0.8769], ["V", "1a", 0.4853, 0.3073, 0.2942], ["V", "1a", 0.5182, 0.7083, 0.6917], ["V", "1a", 0.9916, 0.1203, 0.4715], ["O", "1a", 0.023, 0.2927, 0.9972], ["O", "1a", 0.1, 0.9509, 0.2739], ["O", "1a", 0.1917, 0.2873, 0.4383], ["O", "1a", 0.3063, 0.5448, 0.7362], ["O", "1a", 0.4227, 0.8832, 0.8756], ["O", "1a", 0.4676, 0.5412, 0.1719], ["O", "1a", 0.5276, 0.833, 0.4597], ["O", "1a", 0.5855, 0.1239, 0.1181], ["O", "1a", 0.6995, 0.2656, 0.4555], ["O", "1a", 0.8141, 0.5635, 0.7085], ["O", "1a", 0.9012, 0.7262, 0.0472], ["O", "1a", 0.983, 0.9986, 0.7068]], "relaxed_in": "r²SCAN+U (U = 2.3 eV on Co and 1 eV on V)", "starting_structure": "a calculated one from the Alexandria database"}, "ground_state": {"method": "r²SCAN+U", "program": "our DFT code", "energy_above_hull_meV_per_atom": 9, "magnetic_order": "antiferromagnetic", "kind_of_order_is_decided_in_this_method": false}, "notes_on_the_results": {"notes": ["The remaining notes are on the crystal's structure and ground state.", "The crystal's structure is within 0.1 Å of space group C2.", "The crystal's relaxation began in space group C2 with 18 atoms in the primitive cell, and didn't keep that symmetry.", "The magnetic order is undecided, since the lowest states are too close to rank with confidence.", "The gap depends on the order: in r²SCAN+U and on the same k-points, another state, with a net moment of 4.0 μB per formula unit, has a gap that is 0.08 eV narrower.", "The crystal has moments on Cu, which has no U, and in our tests on such compounds the gap in r²SCAN+U was typically a third of HSE06's."]}, "run_times": {"this_property": ["Our DFT code, r²SCAN+U single point with Bader charges (36 atoms, 105 k-points, spin-polarised): 3.1 min on 16 vCPUs (AMD EPYC)."]}}